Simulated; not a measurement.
{"formula": "BaHfSe2S", "space_group": "P4/mmm", "property": "refractive index and optical absorption", "method": {"name": "r²SCAN+rVV10 by independent particles, moved to HSE06's gap, without excitons, local fields, phonons or spin–orbit coupling", "program": "dft", "known_error": "In our tests on 54 crystals with direct gaps over 1.2 eV, it missed the refractive index measured below the gap by 3% on average, while Abbe numbers were about a quarter too high, and absorption near the edge was often only half the measured."}, "notes": ["The onsets share the error of HSE06's gap. In our tests on 150 semiconductors to which it gave 1 to 4 eV, HSE06 missed the measured gap by 0.3 eV on average, and was up to about 1 eV too narrow in ionic ones.", "The remaining notes are on the crystal's structure and ground state.", "With spin–orbit coupling a gap in r²SCAN+rVV10 is usually too narrow, so it needn't be nearer the real one than the gap without."], "caution": "Some of these results are doubtful; see the notes after them.", "values": {"refractive_index_at_long_wavelengths": 2.94, "electronic_permittivity": 8.63, "refractive_index_at_589_nm": 3.58, "refractive_index_at_589_nm_by_polarisation": {"across c": 3.56, "along c": 3.63}, "birefringence_at_long_wavelengths": 0.005, "birefringence_at_589_nm": 0.066, "abbe_number": null, "onset_of_direct_absorption_at_1_per_μm_eV": 1.53, "onset_above_band_gap_eV": 0.49, "onset_of_direct_absorption_at_10_per_μm_eV": 2.02, "direct_absorption_at_589_nm_per_μm": 13, "efficiency_of_an_ideal_solar_cell_0.5_μm_thick_by_direct_absorption_percent": 19.2}, "structure": {"cell": {"a": 5.226, "c": 4.934}, "sites": [["Ba", "1a", 0, 0, 0], ["Hf", "1d", 0.5, 0.5, 0.5], ["Se", "2e", 0, 0.5, 0.5], ["S", "1c", 0.5, 0.5, 0]], "relaxed_in": "r²SCAN+rVV10", "starting_structure": "a calculated one from the Alexandria database"}, "ground_state": {"method": "r²SCAN+rVV10", "program": "dft", "energy_above_hull_meV_per_atom": 73, "magnetic_order": "none"}, "notes_on_the_results": {"notes": ["Every transition is moved up by 0.37 eV, which makes the least direct gap 1.44 eV, as in HSE06. The band gap in HSE06 is 1.03 eV, and without phonons nothing is absorbed between the two.", "The transition across r²SCAN+rVV10's least direct gap, at Γ, is allowed: its Kane energy 2|p|²/m is 1.89 eV, as a mean over polarisations (2.8 across c and 0.00 along c). That is summed over the 2 transitions within about 0.03 eV of the lowest. Another strong transition lies only 0.09 eV higher, and isn't counted.", "The polarisations' onsets lie close together: their spread, from where one reaches 1 per μm to where all do, is 0.05 eV.", "Up to 8 eV, the mean ε₂, smoothed by 0.1 eV, has peaks of 11 at 3.9 eV, 6.9 at 5.6 eV and 7.0 at 7.0 eV.", "Light of 589 nm lies above the direct gap, so the index there is the real part of a complex one, which we haven't tested and which can change fast with the wavelength. The mean index doesn't rise from 656 nm to 486, where it is 3.51 and 3.31, so it has no Abbe number.", "Sunlight (AM1.5G) offers 46.4 mA/cm² above the band gap of 1.03 eV, of which a film 500 nm thick on a mirror, with no reflection at its front, absorbs 28.5 by direct transitions. With only the radiative loss of a perfect absorber with that gap, a film's efficiency would be 19.2%. With so indirect a gap a real film also absorbs with a phonon's help, as silicon does, and could be far more efficient.", "Spin–orbit coupling, which is left out, narrows the least direct gap by 0.23 eV, and may move the onsets by as much.", "The remaining notes are on the crystal's structure and ground state.", "At its size, the gap in r²SCAN+rVV10 is typically 20 to 40% too narrow, by our tests, and can be under half the real one."]}, "run_times": {"this_property": ["HSE06 single point with band energies (5 atoms, 108 k-points, bands at 7 k-points): 25 s on 16 vCPUs (AMD EPYC).", "r²SCAN+rVV10 single point with independent-particle optics, 2 runs (5 atoms, 250 k-points): 15 s (1 k-point for the optics, 19 empty bands) and 1.9 min (35 empty bands, k·p interpolation between the k-points) on 4 vCPUs (AMD EPYC).", "Together these used 15 vCPU-minutes."]}}